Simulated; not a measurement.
{"formula": "C6H5Br3Se", "space_group": "C2/c", "property": "orbital make-up of the electronic states", "method": {"name": "r²SCAN+rVV10, with Löwdin's projections of the states", "program": "our DFT code", "known_error": "In our tests on 61 crystals, our DFT code and VASP agreed within 0.05 eV on a centre and 1 point on a share nine times in ten, but another choice of orbitals often changes a share by 10 to 60% of itself, and typically moves a centre by 0.1 eV, or by 0.3 for an early metal's d and 0.7 for a metal's p."}, "notes": ["Our DFT code projects the states on free atoms' orbitals, made orthogonal by Löwdin's method, and our own script averages over energy, so counts and shares are approximate.", "A shell's centre is the mean energy of the middle 80% of its filled states, over all its element's atoms, and its marks are the means around their 10% and 90% points. Its count includes its share of the bonds, so a formally empty shell has one too.", "Energies are from the valence-band top, and states are counted down to −12 eV, or −17 for C 2p, Se 4p and Br 4p. A shell may have gaps between its marks, so its centre is a mean and needn't be a level. Weight in a distant band can pull a mark far out, and the centre too.", "The shares of the highest filled and the lowest empty state are means over any states that are degenerate with them. Those within 0.3 eV can differ, since a flatter band nearby can outweigh that state.", "The rest of the states lies in shells that aren't named, such as most elements' outer s, or in no orbital, as between the atoms.", "These states are calculated without spin–orbit coupling, which would split Br 4p and Se 4p.", "The remaining notes are on the crystal's structure and ground state.", "The gap in r²SCAN+rVV10 is typically 20 to 30% too narrow, by our tests."], "values": {"filled_shells": {"C 2p": {"electrons_per_atom": 3.1, "centre_eV": null, "lower_mark_eV": null, "upper_mark_eV": -1.0}, "H 1s": {"electrons_per_atom": 0.7, "centre_eV": -5.57, "lower_mark_eV": -9.5, "upper_mark_eV": -3.1}, "Se 4p": {"electrons_per_atom": 3.4, "centre_eV": null, "lower_mark_eV": null, "upper_mark_eV": -1.4}, "Br 4p": {"electrons_per_atom": 5.2, "centre_eV": -1.84, "lower_mark_eV": -4.7, "upper_mark_eV": -0.5}}, "shares_within_0.3_eV_of_the_valence_band_top_percent": {"Br 4p": 77, "Se 4p": 12, "C 2p": 6, "the rest": 5}, "shares_within_0.3_eV_of_the_conduction_band_bottom_percent": {"Br 4p": 45, "Se 4p": 42, "C 2p": 6, "the rest": 7}, "shares_of_the_highest_filled_state_percent": {"Br 4p": 80, "Se 4p": 13, "C 2p": 2, "the rest": 5}, "shares_of_the_lowest_empty_state_percent": {"Br 4p": 48, "Se 4p": 42, "C 2p": 1, "the rest": 10}}, "structure": {"cell": {"a": 11.316, "b": 22.264, "c": 8.004, "beta": 110.8}, "sites": [["C", "8f", 0.0459, 0.131, 0.0245], ["C", "8f", 0.054, 0.2393, 0.0231], ["C", "8f", 0.0776, 0.2418, 0.544], ["C", "8f", 0.0851, 0.1346, 0.5427], ["C", "8f", 0.1153, 0.1842, 0.0577], ["C", "8f", 0.1484, 0.1894, 0.5771], ["H", "8f", 0.0938, 0.0881, 0.0505], ["H", "8f", 0.1079, 0.2806, 0.0464], ["H", "8f", 0.125, 0.285, 0.5719], ["H", "8f", 0.2178, 0.1817, 0.1096], ["H", "8f", 0.2507, 0.1912, 0.6297], ["Se", "8f", 0.1815, 0.0607, 0.5912], ["Br", "4e", 0, 0.6197, 0.25], ["Br", "4e", 0, 0.9995, 0.25], ["Br", "8f", 0.1779, 0.4139, 0.1132], ["Br", "8f", 0.1782, 0.4144, 0.5638]], "relaxed_in": "r²SCAN+rVV10", "starting_structure": "a measured one from the Crystallography Open Database"}, "ground_state": {"method": "r²SCAN+rVV10", "program": "our DFT code", "energy_above_hull_meV_per_atom": 134, "magnetic_order": "none"}, "notes_on_the_results": {"notes": ["Part of C 2p lies far down, among the s bands, which pull its lower mark down to −11.2 eV, and can pull its centre too, which comes out at −4.95 eV, so neither is given as a value.", "Part of Se 4p lies far down, among the s bands, which pull its lower mark down to −10.0 eV, and can pull its centre too, which comes out at −4.63 eV, so neither is given as a value."]}, "run_times": {"this_property": ["Our DFT code, r²SCAN+rVV10 single point with density of states (60 atoms, 4×4×4 k-mesh, 8×8×8 k-mesh for the density of states): 5.6 min on 16 vCPUs (AMD EPYC)."]}}